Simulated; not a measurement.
{"material": "Sn(100) on MoB(110) (α-MoB structure)", "family": "metal films on borides", "design": {"metal": "Sn(100)", "substrate": "MoB(110)"}, "interface": "Sn(100) on MoB(110) (α-MoB structure)", "metal_structure": "β-tin", "model": "A clean film on a clean face, at 0 K. It is strained to a common cell with at least six of its atoms to a layer, and never to a smaller one or a multiple of that, even where the two lattices match, so it usually meets the face at many different sites. The work of adhesion is the work to part them, or twice the metal's surface energy if that is less. The contact angle follows from it by the Young–Dupré equation.", "method": "r²SCAN+rVV10 with PAW at 450 eV, in the DFT code. The learned potential PET-MAD searched for the face's reconstruction and the film's placing, and DFT relaxed the lowest that it found, with the ceramic's lower half held and the film's outer layers rigid. There is no dipole correction. Each material's crystal and surface energy, and an insulator's band edges, were calculated once beforehand, and aren't among this design's timed runs.", "check_against_measurements": {"summary": "The work of adhesion was compared with published wetting, mostly read at second hand (Samsonov 1973, Passerone 2006 and 2007, and others). Nearly all is of liquid drops, whose works were divided by 0.78, the median ratio of the liquids' measured tensions to the calculated surface energies. On 18 pairs, changes were 1.21 J/m² off, against 1.36 for predicting none. All 18 were calculated to wet fully, though 13 were measured at over 90°, perhaps on oxidised faces. Each value is then twice the metal's surface energy, whatever the substrate. With one disputed pair, Cu on TiB₂, the method is no better than predicting no change. The height is unchecked. Those pairs are all on TiB₂, ZrB₂ and HfB₂, so the other borides are unchecked, as are films of Sb, Bi and compounds.", "properties": {"work of adhesion": {"bar": "missed, with an error in a change of 1.21 J/m² where at most 0.45 was allowed, and 55% of signs right where 80% were needed", "least_change_taken_as_resolved": "1.3 J/m²"}}}, "work_of_adhesion_J_per_m2": 1.19, "work_to_part_J_per_m2": 1.88, "work_to_part_before_sides_relax_J_per_m2": 2.47, "work_to_part_by_PET_MAD_J_per_m2": 1.52, "contact_angle_degrees": 0, "metal_surface_energy_J_per_m2": 0.59, "ceramic_surface_energy_mean_of_both_faces_J_per_m2": 3.14, "first_layer_above_highest_ceramic_atom_angstrom": 2.09, "first_layer_to_nearest_ceramic_atom": {"Sn–Mo": {"least_angstrom": 2.79, "mean_angstrom": 2.9}, "Sn–B": {"least_angstrom": 2.3, "mean_angstrom": 2.72}}, "in_the_top_angstrom_of_a_cell_of_the_bare_face": "4 B and 2 Mo", "area_angstrom2": 111.7, "film_principal_strains": [0.0158, -0.0095], "angle_as_laid_between_film_shortest_in_plane_bond_and_face_shortest_repeat_degrees": 13.5, "k_mesh": [3, 2, 1], "crystals": ["MoB is indexed in I41/amd, with a = 3.111 Å, c = 16.931 Å, as DFT relaxed it. It started from the Crystallography Open Database's entry 9008953, which PET-MAD relaxed first."], "structure_relaxed_by_PET_MAD": {"cell_angstrom": [[-7.64, -4.259, 0.0], [3.32, -12.776, 0.0], [0.0, 0.0, 29.897]], "elements": ["Mo", "Mo", "Mo", "Mo", "Mo", "Mo", "B", "B", "B", "B", "B", "B", "Mo", "Mo", "Mo", "Mo", "Mo", "Mo", "B", "B", "B", "B", "B", "B", "Mo", "Mo", "Mo", "Mo", "Mo", "Mo", "B", "B", "B", "B", "B", "B", "Mo", "Mo", "Mo", "Mo", "Mo", "Mo", "B", "B", "B", "B", "B", "B", "Mo", "Mo", "Mo", "Mo", "Mo", "Mo", "B", "B", "B", "B", "B", "B", "Mo", "Mo", "Mo", "Mo", "Mo", "Mo", "B", "B", "B", "B", "B", "B", "Mo", "Mo", "Mo", "Mo", "Mo", "Mo", "B", "B", "B", "B", "B", "B", "Mo", "Mo", "Mo", "Mo", "Mo", "Mo", "B", "B", "B", "B", "B", "B", "Sn", "Sn", "Sn", "Sn", "Sn", "Sn", "Sn", "Sn", "Sn", "Sn", "Sn", "Sn", "Sn", "Sn", "Sn", "Sn", "Sn", "Sn", "Sn", "Sn", "Sn", "Sn", "Sn", "Sn", "Sn", "Sn", "Sn", "Sn", "Sn", "Sn", "Sn", "Sn", "Sn", "Sn", "Sn", "Sn", "Sn", "Sn", "Sn", "Sn", "Sn", "Sn", "Sn", "Sn", "Sn", "Sn", "Sn", "Sn"], "positions_angstrom": [[-3.82, -5.542, 5.65], [-1.606, -14.059, 5.65], [-2.713, -9.8, 5.65], [-1.606, -7.235, 5.649], [-2.713, -2.976, 5.649], [-0.499, -11.494, 5.649], [-1.502, -4.918, 5.5], [0.711, -13.436, 5.5], [-0.396, -9.177, 5.5], [-3.923, -7.859, 5.5], [-5.03, -3.6, 5.5], [-2.816, -12.118, 5.5], [-5.914, -7.217, 6.621], [-3.701, -15.734, 6.621], [-4.807, -11.476, 6.621], [0.487, -5.56, 6.621], [-0.62, -1.301, 6.621], [1.594, -9.819, 6.621], [0.523, -7.842, 6.202], [-0.584, -3.583, 6.202], [1.63, -12.1, 6.202], [-5.947, -4.935, 6.207], [-3.733, -13.452, 6.207], [-4.84, -9.194, 6.207], [-3.262, -7.685, 7.715], [-4.369, -3.427, 7.715], [-2.156, -11.944, 7.715], [-2.164, -5.091, 7.715], [0.049, -13.609, 7.715], [-1.057, -9.35, 7.715], [-0.888, -7.054, 7.713], [-1.995, -2.796, 7.713], [0.218, -11.313, 7.713], [-4.539, -5.722, 7.712], [-2.326, -14.239, 7.712], [-3.433, -9.981, 7.712], [-6.494, -5.098, 8.771], [-4.28, -13.615, 8.771], [-5.387, -9.356, 8.771], [1.068, -7.679, 8.771], [-0.039, -3.42, 8.771], [2.174, -11.937, 8.771], [-0.167, -5.726, 8.771], [-1.274, -1.468, 8.771], [0.94, -9.985, 8.771], [-5.26, -7.05, 8.771], [-3.046, -15.567, 8.771], [-4.153, -11.309, 8.771], [-3.851, -5.552, 9.924], [-1.633, -14.072, 9.918], [-2.749, -9.811, 9.918], [-1.58, -7.223, 9.919], [-2.676, -2.968, 9.926], [-0.464, -11.486, 9.919], [-1.438, -4.921, 9.925], [0.774, -13.44, 9.926], [-0.337, -9.177, 9.91], [-3.984, -7.856, 9.929], [-5.095, -3.6, 9.917], [-2.875, -12.121, 9.915], [-5.967, -7.22, 10.974], [-3.764, -15.742, 10.962], [-4.869, -11.484, 10.952], [0.551, -5.553, 10.964], [-0.562, -1.294, 10.975], [1.657, -9.812, 10.95], [0.381, -7.854, 10.972], [-0.715, -3.6, 10.994], [1.494, -12.119, 10.997], [-5.813, -4.919, 10.979], [-3.593, -13.443, 10.973], [-4.71, -9.178, 10.993], [-3.31, -7.664, 12.116], [-4.401, -3.415, 12.08], [-2.181, -11.935, 12.075], [-2.127, -5.11, 12.092], [0.092, -13.645, 12.098], [-1.029, -9.367, 12.058], [-0.907, -7.072, 12.206], [-2.024, -2.815, 12.283], [0.176, -11.322, 12.197], [-4.5, -5.711, 12.282], [-2.302, -14.228, 12.211], [-3.398, -9.988, 12.187], [-6.518, -5.083, 13.105], [-4.315, -13.607, 13.1], [-5.41, -9.377, 13.137], [1.101, -7.704, 13.105], [0.007, -3.438, 13.123], [2.19, -11.931, 13.15], [-0.134, -5.761, 13.12], [-1.2, -1.499, 13.128], [0.958, -9.997, 13.059], [-5.336, -7.024, 13.138], [-3.074, -15.54, 13.11], [-4.184, -11.311, 13.071], [-5.123, -17.751, 15.533], [-4.101, -23.566, 15.543], [-1.997, -18.089, 15.81], [-4.95, -29.284, 14.587], [-1.067, -24.405, 15.401], [-7.009, -23.222, 14.703], [-5.651, -20.654, 15.795], [-3.195, -26.862, 15.381], [-2.486, -20.967, 15.688], [-8.266, -19.543, 14.755], [-0.236, -27.812, 15.484], [-6.924, -26.284, 14.561], [-7.744, -19.966, 18.545], [-6.0, -26.378, 18.563], [-4.506, -20.7, 18.587], [-3.137, -14.992, 18.529], [-2.896, -27.076, 18.544], [-1.383, -21.404, 18.51], [-6.253, -17.319, 18.481], [-4.561, -23.728, 18.543], [-3.165, -18.0, 18.587], [-5.972, -29.391, 18.534], [-1.46, -24.407, 18.55], [-7.571, -23.003, 18.575], [-5.413, -17.496, 21.464], [-3.753, -23.884, 21.464], [-2.313, -18.205, 21.464], [-5.193, -29.562, 21.464], [-0.653, -24.593, 21.464], [-6.853, -23.174, 21.464], [-5.358, -20.512, 21.464], [-3.698, -26.9, 21.464], [-2.258, -21.222, 21.464], [-8.458, -19.802, 21.464], [-0.598, -27.61, 21.464], [-6.798, -26.19, 21.464], [-7.683, -19.98, 24.397], [-6.023, -26.368, 24.397], [-4.583, -20.69, 24.397], [-3.143, -15.011, 24.397], [-2.923, -27.078, 24.397], [-1.483, -21.399, 24.397], [-6.188, -17.318, 24.397], [-4.528, -23.706, 24.397], [-3.088, -18.028, 24.397], [-5.968, -29.384, 24.397], [-1.428, -24.416, 24.397], [-7.628, -22.996, 24.397]]}, "structure_relaxed_by_DFT": {"cell_angstrom": [[-7.64, -4.259, 0.0], [3.32, -12.776, 0.0], [0.0, 0.0, 29.897]], "elements": ["Mo", "Mo", "Mo", "Mo", "Mo", "Mo", "B", "B", "B", "B", "B", "B", "Mo", "Mo", "Mo", "Mo", "Mo", "Mo", "B", "B", "B", "B", "B", "B", "Mo", "Mo", "Mo", "Mo", "Mo", "Mo", "B", "B", "B", "B", "B", "B", "Mo", "Mo", "Mo", "Mo", "Mo", "Mo", "B", "B", "B", "B", "B", "B", "Mo", "Mo", "Mo", "Mo", "Mo", "Mo", "B", "B", "B", "B", "B", "B", "Mo", "Mo", "Mo", "Mo", "Mo", "Mo", "B", "B", "B", "B", "B", "B", "Mo", "Mo", "Mo", "Mo", "Mo", "Mo", "B", "B", "B", "B", "B", "B", "Mo", "Mo", "Mo", "Mo", "Mo", "Mo", "B", "B", "B", "B", "B", "B", "Sn", "Sn", "Sn", "Sn", "Sn", "Sn", "Sn", "Sn", "Sn", "Sn", "Sn", "Sn", "Sn", "Sn", "Sn", "Sn", "Sn", "Sn", "Sn", "Sn", "Sn", "Sn", "Sn", "Sn", "Sn", "Sn", "Sn", "Sn", "Sn", "Sn", "Sn", "Sn", "Sn", "Sn", "Sn", "Sn", "Sn", "Sn", "Sn", "Sn", "Sn", "Sn", "Sn", "Sn", "Sn", "Sn", "Sn", "Sn"], "positions_angstrom": [[-3.82, -5.542, 5.65], [-1.606, -14.059, 5.65], [-2.713, -9.8, 5.65], [-1.606, -7.235, 5.649], [-2.713, -2.976, 5.649], [-0.499, -11.494, 5.649], [-1.502, -4.918, 5.5], [0.711, -13.436, 5.5], [-0.396, -9.177, 5.5], [-3.923, -7.859, 5.5], [-5.03, -3.6, 5.5], [-2.816, -12.118, 5.5], [-5.914, -7.217, 6.621], [-3.701, -15.734, 6.621], [-4.807, -11.476, 6.621], [0.487, -5.56, 6.621], [-0.62, -1.301, 6.621], [1.594, -9.819, 6.621], [0.523, -7.842, 6.202], [-0.584, -3.583, 6.202], [1.63, -12.1, 6.202], [-5.947, -4.935, 6.207], [-3.733, -13.452, 6.207], [-4.84, -9.194, 6.207], [-3.262, -7.685, 7.715], [-4.369, -3.427, 7.715], [-2.156, -11.944, 7.715], [-2.164, -5.091, 7.715], [0.049, -13.609, 7.715], [-1.057, -9.35, 7.715], [-0.888, -7.054, 7.713], [-1.995, -2.796, 7.713], [0.218, -11.313, 7.713], [-4.539, -5.722, 7.712], [-2.326, -14.239, 7.712], [-3.433, -9.981, 7.712], [-6.494, -5.098, 8.771], [-4.28, -13.615, 8.771], [-5.387, -9.356, 8.771], [1.068, -7.679, 8.771], [-0.039, -3.42, 8.771], [2.174, -11.937, 8.771], [-0.167, -5.726, 8.771], [-1.274, -1.468, 8.771], [0.94, -9.985, 8.771], [-5.26, -7.05, 8.771], [-3.046, -15.567, 8.771], [-4.153, -11.309, 8.771], [-3.852, -5.543, 9.907], [-1.631, -14.067, 9.907], [-2.746, -9.8, 9.899], [-1.584, -7.229, 9.908], [-2.679, -2.976, 9.906], [-0.468, -11.494, 9.9], [-1.443, -4.923, 9.913], [0.766, -13.444, 9.92], [-0.336, -9.177, 9.896], [-3.979, -7.849, 9.921], [-5.097, -3.597, 9.906], [-2.874, -12.117, 9.899], [-5.96, -7.219, 10.963], [-3.755, -15.741, 10.969], [-4.854, -11.482, 10.952], [0.538, -5.558, 10.968], [-0.576, -1.299, 10.969], [1.643, -9.814, 10.952], [0.38, -7.85, 10.964], [-0.73, -3.597, 10.984], [1.48, -12.12, 10.981], [-5.806, -4.924, 10.978], [-3.589, -13.444, 10.963], [-4.697, -9.175, 10.978], [-3.33, -7.648, 12.101], [-4.421, -3.396, 12.05], [-2.204, -11.926, 12.04], [-2.113, -5.131, 12.064], [0.109, -13.645, 12.09], [-1.007, -9.373, 12.026], [-0.907, -7.087, 12.199], [-2.032, -2.834, 12.285], [0.174, -11.329, 12.173], [-4.513, -5.69, 12.274], [-2.303, -14.212, 12.195], [-3.398, -9.976, 12.166], [-6.536, -5.085, 13.095], [-4.315, -13.604, 13.095], [-5.403, -9.367, 13.115], [1.095, -7.699, 13.117], [0.009, -3.43, 13.09], [2.168, -11.929, 13.145], [-0.153, -5.757, 13.134], [-1.222, -1.5, 13.134], [0.931, -9.997, 13.043], [-5.327, -7.019, 13.155], [-3.055, -15.534, 13.128], [-4.161, -11.302, 13.059], [-5.141, -17.713, 15.486], [-4.019, -23.575, 15.536], [-1.997, -18.07, 15.751], [-5.037, -29.375, 14.627], [-0.928, -24.46, 15.355], [-6.936, -23.147, 14.734], [-5.597, -20.61, 15.742], [-3.359, -26.834, 15.336], [-2.48, -20.928, 15.596], [-8.334, -19.688, 14.767], [-0.331, -27.764, 15.463], [-6.865, -26.208, 14.564], [-7.713, -19.968, 18.33], [-5.945, -26.375, 18.334], [-4.391, -20.702, 18.442], [-3.052, -14.976, 18.392], [-2.842, -27.074, 18.341], [-1.276, -21.378, 18.333], [-6.35, -17.299, 18.302], [-4.62, -23.706, 18.418], [-3.247, -17.956, 18.436], [-6.015, -29.329, 18.284], [-1.494, -24.364, 18.366], [-7.581, -22.95, 18.349], [-5.403, -17.475, 21.273], [-3.743, -23.863, 21.273], [-2.303, -18.185, 21.273], [-5.183, -29.542, 21.273], [-0.643, -24.573, 21.273], [-6.843, -23.153, 21.273], [-5.348, -20.492, 21.273], [-3.688, -26.88, 21.273], [-2.248, -21.202, 21.273], [-8.448, -19.782, 21.273], [-0.588, -27.59, 21.273], [-6.788, -26.17, 21.273], [-7.673, -19.959, 24.206], [-6.013, -26.348, 24.206], [-4.573, -20.669, 24.206], [-3.133, -14.991, 24.206], [-2.913, -27.057, 24.206], [-1.473, -21.379, 24.206], [-6.178, -17.298, 24.206], [-4.518, -23.686, 24.206], [-3.078, -18.008, 24.206], [-5.958, -29.364, 24.206], [-1.418, -24.396, 24.206], [-7.618, -22.976, 24.206]]}, "work_of_adhesion_is_capped": "The calculated work to part is larger than the metal's own work of cohesion, so the work of adhesion is the latter. The work to part is the interface's, and a margin of under about 0.1 J/m² doesn't settle which would break first.", "run_times": ["search of a film's placings with PET-MAD (144 atoms): 100 s on 16 vCPUs (AMD EPYC).", "r²SCAN+rVV10 relaxation of a slab, 5 runs (48 to 144 atoms): 69 to 955 s each on 16 vCPUs (AMD EPYC, Intel Xeon)."]}